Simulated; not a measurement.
{"title": "On bare Cu₂O(111), NbF₅ hands one F to one Cu atom, while the rest of it bonds to an O atom", "sort": "barrier of a ligand's transfer to an oxide", "process": "A model of a step in thermal atomic layer etching. Materials and reagents are varied systematically, so this pair needn't be a known or workable etch.", "equation": "O* + NbF₅ → O–NbF₄* + F*", "notation": "A star marks what is bound to the surface. Each gas is the one written molecule, though some would condense or form dimers, as those of Al and Ga do strongly.", "surface": "bare Cu₂O(111). The reacting atom is one of the top Cu atoms, chosen for its low coordination. It starts with 1 O as neighbours. Only paths that hand the ligand to that atom were searched.", "series": [{"series": "On oxides, NbF₅ hands one F to a metal atom, while the rest of it bonds to an O atom", "what_changes": "the surface", "here": "bare Cu₂O(111)"}, {"series": "On bare Cu₂O(111), a reagent hands one F to one Cu atom, while the rest of it bonds to an O atom", "what_changes": "the reagent", "here": "NbF₅"}, {"series": "On bare Cu₂O(111), MF₅ hands one F to one Cu atom, while the rest of it bonds to an O atom", "what_changes": "the central atom M", "here": "Nb"}], "method": {"slab": "The slab was cut from the bulk crystal, with 4 trilayers, of which the lowest 2 are held. Its back is bare and relaxed. A search with a learned potential then led to a lower form of its top, which DFT confirmed and relaxed. For this record DFT relaxed all but the 48 held atoms of the slab's 96 (Cu₆₄O₃₂), in a periodic cell of 11.96 by 11.96 Å at 120° (1.24 nm²) that is 25 Å high.", "dft": "Plane-wave PAW DFT, with a cutoff of 570 eV (around which the plane waves fade out), the Γ point alone, Gaussian smearing of 0.02 eV and a dipole correction. Each gas is one molecule in a box, at the same cutoff. Structures were converged on r²SCAN+rVV10's own forces, to 0.03 eV/Å unless a doubt says otherwise, by our optimiser, in which a learned potential only chooses the next point. Each energy is then a single point with a search for lower electronic states, magnetic ones included. The values in HSE06-D3(BJ), rev-vdW-DF2 and RPBE are such single points on r²SCAN+rVV10's structures, and not those methods' own minima or saddles. RPBE has no dispersion term, so can put a state that dispersion binds, as it does a large adsorbed molecule, far too high.", "search": "Paths were searched with the potential PET-MAD (PET-MAD-S 1.6, learned from r²SCAN without spin), with D3(BJ) added. From 40 choices of reacting atoms it relaxed 208 poses with the bonds half made, tried to climb from 34 of them to saddles, and drove the bonds from 20 other starts, and found 30 paths, repeats included. The choices were of these sorts: Nb goes to a bridging O that isn't bonded to that Cu atom; Nb goes to a bridging O of the same Cu atom. 4 of the lowest paths were then tried in DFT. The record gives one that runs downhill from the gas if there is one, and otherwise the lowest, preferring those without side reactions. Each saddle has a negative curvature in DFT, and was followed down on both sides. A lower path, or another reaction altogether, may exist. Any barrier between the gas and the path's start wasn't searched for in DFT. DFT relaxed the adsorbed complex from a given start, which one of this case's own DFT runs had met and passed over. The lowest minimum of the search for adsorbed states was set aside by a later check, since the gas is already well on its way to a product there.", "zero_point_terms": "They are harmonic, from the vibrations of 13 atoms at and around the reacting bonds, with all the others held.", "warnings": "The optimiser's points go through the program's interface for dynamics, which can warn of a trajectory's energy whenever the search jumps to an unrelated structure. A real change of electronic state at a given structure shows against its single point, and is then listed as a doubt."}, "known_errors": ["This sort of step hasn't been checked against measurements on surfaces.", "A search with twice the effort and another seed led DFT to a highest saddle or a product over 0.1 eV lower in 8 of 28 repeated cases (by up to 1.19 eV), and to another sort of outcome in 3. On bare oxides alone, it found a lower one in 4 of 7. A finer k-mesh changed 14 cases' energies by 0.003 eV on average (0.4% of their mean size), and by at most 0.01.", "Molecules and crystals passed our check of the changes between like cases, against measured or tabulated enthalpies, which include the vibrations that these energies lack. r²SCAN+rVV10's mean errors, with their shares of the enthalpies' mean size, were 0.17 eV (5%) for 19 sublimations of halides, 0.10 eV (9%) for 13 gaseous dimers and adducts, 0.31 eV (33%) for 9 gas reactions that each exchange two to four F for Cl (half of it from InF₃ alone) and 0.33 eV (35%) for 4 reactions that form gaseous acetylacetonates. In the first two groups its values mostly lie above the enthalpies. On r²SCAN+rVV10's structures the four shares were 4, 8, 50 and 52% in HSE06-D3(BJ); 11, 10, 39 and 46% in rev-vdW-DF2; 43, 42, 41 and 53% in RPBE; 4, 5, 35 and 24% in ωB97M-V.", "Energies are electronic ones, extrapolated to no smearing, with no zero-point, thermal or entropy terms and no spin–orbit coupling. They hold for this slab and coverage, and the slab's size wasn't varied for this case.", "Products in which the halogen has also taken the site of one of the surface's O weren't sought, so the series leave out the few that turned up. "], "doubts": ["This is the stoichiometric face, whose singly bonded Cu atoms move easily. A face without them may be more stable, and wasn't tried.", "Some of these results are doubtful; see the notes after them."], "reacting_bonds": {"site_and_mechanism": "Nb goes to a bridging O that isn't bonded to that Cu atom", "bonds_to_form": ["F100–Cu80", "Nb97–O93"], "bonds_to_break": ["Nb97–F100"]}, "outcome": "One saddle was found on the path.", "values": [{"quantity": "barrier", "definition": "The energy of the saddle less that of the adsorbed complex. The path itself starts 0.08 eV above the latter, and no barrier between those two was calculated.", "eV": {"r²SCAN+rVV10": 0.82, "HSE06-D3(BJ)": 1.21, "rev-vdW-DF2": 0.77, "RPBE": 0.5}, "agreement": "The slab's 3 methods with dispersion span 0.44 eV, or 54% of r²SCAN+rVV10's value.", "zero_point_term_to_add_eV": {"r²SCAN+rVV10": -0.02}}, {"quantity": "saddle's energy from the gas", "definition": "The energy of the saddle less that of the reactants apart. It's negative where the saddle lies below the gas's level.", "eV": {"r²SCAN+rVV10": -1.15, "HSE06-D3(BJ)": -0.82, "rev-vdW-DF2": -0.7, "RPBE": 0.07}, "agreement": "The slab's 3 methods with dispersion agree on the sign, and span 0.45 eV, or 39% of r²SCAN+rVV10's value. RPBE, without dispersion, has the opposite sign to r²SCAN+rVV10.", "zero_point_term_to_add_eV": {"r²SCAN+rVV10": -0.01}}, {"quantity": "reverse barrier", "definition": "The energy of the saddle less that of the path's end.", "eV": {"r²SCAN+rVV10": 0.08, "HSE06-D3(BJ)": -0.03, "rev-vdW-DF2": 0.02, "RPBE": -0.01}, "agreement": "The slab's 3 methods with dispersion lie on both sides of zero, and span 0.11 eV.", "zero_point_term_to_add_eV": {"r²SCAN+rVV10": 0.0}}, {"quantity": "adsorption energy", "definition": "The energy of the adsorbed complex less that of the reactants apart. It's negative where the gas binds. That state is a chemically bound adduct, with Nb97–O95 formed. Only places near the reacting sites were searched.", "eV": {"r²SCAN+rVV10": -1.97, "HSE06-D3(BJ)": -2.03, "rev-vdW-DF2": -1.47, "RPBE": -0.43}, "agreement": "The slab's 3 methods with dispersion agree on the sign, and span 0.56 eV, or 28% of r²SCAN+rVV10's value. RPBE, without dispersion, has the same sign as r²SCAN+rVV10.", "zero_point_term_to_add_eV": {"r²SCAN+rVV10": 0.01}}, {"quantity": "reaction energy", "definition": "The energy of the path's end less that of the reactants apart. It's negative where the step releases energy. The product is the minimum in which this path ends, and may not be the lowest.", "eV": {"r²SCAN+rVV10": -1.23, "HSE06-D3(BJ)": -0.79, "rev-vdW-DF2": -0.72, "RPBE": 0.09}, "agreement": "The slab's 3 methods with dispersion agree on the sign, and span 0.51 eV, or 41% of r²SCAN+rVV10's value. RPBE, without dispersion, has the opposite sign to r²SCAN+rVV10.", "zero_point_term_to_add_eV": {"r²SCAN+rVV10": -0.02}}, {"quantity": "reaction energy to the lowest product found", "definition": "The same equation's energy, to the lowest product of a separate search over sites and conformers, which a learned potential proposed and DFT relaxed. No path to that product was calculated. This case's series take this value. Its route or site: Nb goes to a bridging O that isn't bonded to that Cu atom. In it O74 is bonded to Nb97 and Cu82; Cu80 is bonded to F100, O72, Cu90, Cu88 and Cu61; Nb97 is bonded to O74, F98, F101, O93, F102, F99 and Cu90; F100 is bonded to Cu80.", "eV": {"r²SCAN+rVV10": -2.02, "HSE06-D3(BJ)": -1.19, "rev-vdW-DF2": -1.46, "RPBE": -0.59}, "agreement": "The slab's 3 methods with dispersion agree on the sign, and span 0.83 eV, or 41% of r²SCAN+rVV10's value. RPBE, without dispersion, has the same sign as r²SCAN+rVV10."}], "rate_constants": {"about": "log₁₀ of rates in s⁻¹ over one saddle at one site, by harmonic transition-state theory. Each takes its method's energies, and r²SCAN+rVV10's quantum vibrations of the atoms that the zero-point terms cover, with those under 50 cm⁻¹ raised to that. The spread is that of the methods with dispersion. It isn't the whole error, since tunnelling, other paths, anharmonic motion and the other atoms' entropy are left out. None is given where a barrier is too low for the theory, or from a molecule that the method binds by under 3kT. They haven't been checked against measurements, and aren't rates of growth or etching.", "tables": [{"of": "From the adsorbed complex over the saddle. The molecule can desorb instead, so this doesn't rank gases by how readily they react.", "rates": [{"celsius": 150, "log10_per_second": {"r²SCAN+rVV10": 3.4, "HSE06-D3(BJ)": -1.3, "rev-vdW-DF2": 3.9, "RPBE": 7.2}, "spread_in_decades": 5.2}, {"celsius": 250, "log10_per_second": {"r²SCAN+rVV10": 5.2, "HSE06-D3(BJ)": 1.4, "rev-vdW-DF2": 5.7, "RPBE": 8.3}, "spread_in_decades": 4.3}, {"celsius": 350, "log10_per_second": {"r²SCAN+rVV10": 6.5, "HSE06-D3(BJ)": 3.3, "rev-vdW-DF2": 6.9, "RPBE": 9.1}, "spread_in_decades": 3.6}]}, {"of": "Backwards from the path's end over the saddle.", "rates": [{"celsius": 150, "log10_per_second": {"r²SCAN+rVV10": 11.1, "HSE06-D3(BJ)": null, "rev-vdW-DF2": null, "RPBE": null}}, {"celsius": 250, "log10_per_second": {"r²SCAN+rVV10": 11.3, "HSE06-D3(BJ)": null, "rev-vdW-DF2": null, "RPBE": null}}, {"celsius": 350, "log10_per_second": {"r²SCAN+rVV10": 11.4, "HSE06-D3(BJ)": null, "rev-vdW-DF2": null, "RPBE": null}}]}]}, "notes": ["The bond Nb97–O93 is already made at the path's start, so the reagent is chemically bound there, and any barrier to that bond's forming is unknown."], "states": {"about": "All of these are r²SCAN+rVV10's, unless a key names another method. An atom's number is its place in the cell, and a bonded neighbour is any atom within about 1.3 times the sum of the covalent radii, which at a saddle can be a mere contact. Energies count from the surface before the step, with any arriving gas far away. An imaginary wavenumber is from DFT's curvature along a direction that the optimiser's model gave, so its size is a lower limit. A slab's gap and edges are those of the whole thin slab at its k-points, surface states and underside included, so they aren't the material's own. Where a molecule has no bound empty level, its LUMO is a state of its box. The dipole is the whole cell's, and is positive where its positive end is on top.", "in_order": [{"state": "the surface before the step", "is": "a minimum", "bonded_neighbours_Å": {"Cu80": "O72 1.89, Cu81 2.40, Cu87 2.43, Cu61 2.48, Cu90 2.52", "O93": "Cu81 1.80, Cu85 1.80, Cu90 1.81"}, "bader_charges_e": {"Cu80": 0.33, "O93": -1.07}, "gap_eV": {"r²SCAN+rVV10": 0.86, "HSE06-D3(BJ)": 2.01}, "band_edges_from_the_vacuum_eV": {"r²SCAN+rVV10": {"highest_filled": -5.03, "lowest_empty": -4.17}, "HSE06-D3(BJ)": {"highest_filled": -5.62, "lowest_empty": -3.61}}, "dipole_e_Å": 0.13}, {"state": "the arriving gas", "is": "a molecule of NbF₅", "lengths_Å": {"Nb97–F100": 1.84}, "bonded_neighbours_Å": {"Nb97": "F101 1.84, F100 1.84, F102 1.84, F99 1.87, F98 1.87", "F100": "Nb97 1.84"}, "bader_charges_e": {"Nb97": 3.08, "F100": -0.6}, "homo_lumo_gap_eV": {"r²SCAN+rVV10": 6.54, "HSE06-D3(BJ)": 8.02}}, {"state": "the adsorbed complex", "is": "a minimum off the path, the lowest that was found with the gas whole, which may lie at another site", "energy_eV": -1.97, "lengths_Å": {"Nb97–F100": 2.04, "Nb97–O95": 1.98, "F98–Cu79": 1.91}, "bonded_neighbours_Å": {"Cu79": "O71 1.85, F98 1.91, Cu87 2.55, Cu67 2.75", "O95": "Cu92 1.86, Cu83 1.87, Cu87 2.00, Nb97 1.98", "Nb97": "F101 1.85, F99 1.86, F102 1.86, F100 2.04, F98 2.06, O95 1.98", "F98": "Cu79 1.91, Nb97 2.06", "F100": "Cu80 1.94, Nb97 2.04"}, "bader_charges_e": {"Cu79": 0.64, "O95": -1.19, "Nb97": 3.05, "F98": -0.73, "F100": -0.72, "sum over the atoms from the gas": -0.26}, "gap_eV": {"r²SCAN+rVV10": 0.83, "HSE06-D3(BJ)": 1.78}, "dipole_e_Å": -0.31, "other_bonds_since_the_reactants": "Cu59–Cu87, Cu67–Cu79, Cu79–Cu87, Cu79–F98 and O95–Nb97 formed, and Cu62–Cu79, Cu79–Cu82 and Cu79–Cu88 parted"}, {"state": "the path's start", "is": "a minimum", "energy_eV": -1.89, "lengths_Å": {"F100–Cu80": 1.92, "Nb97–O93": 1.97, "Nb97–F100": 2.06}, "other_bonds_since_the_reactants": "Cu57–Cu78, Cu78–Cu85, Cu78–Cu90 and Cu78–F99 formed, and Cu63–Cu78, Cu78–Cu83, Cu78–Cu86 and Cu78–Cu92 parted"}, {"state": "the saddle", "is": "a saddle", "energy_eV": -1.15, "lengths_Å": {"F100–Cu80": 1.79, "Nb97–O93": 1.8, "Nb97–F100": 2.93}, "angles_deg": {"Nb97–F100–Cu80": 142, "F100–Nb97–O93": 68}, "imaginary_wavenumber_per_cm": 33, "bonded_neighbours_Å": {"Cu80": "F100 1.79, O72 1.83, Cu90 2.44, Cu81 2.63, Cu61 2.64", "O93": "Nb97 1.80, Cu85 1.96, Cu90 2.04", "Nb97": "O93 1.80, F98 1.85, F101 1.85, F102 1.87, F99 2.07", "F100": "Cu80 1.79"}, "bader_charges_e": {"Cu80": 0.69, "O93": -1.09, "Nb97": 2.96, "F100": -0.71, "sum over the atoms from the gas": -0.35}, "gap_eV": {"r²SCAN+rVV10": 0.26, "HSE06-D3(BJ)": 0.96}, "dipole_e_Å": -0.47, "other_bonds_since_the_reactants": "Cu61–Cu81, Cu65–Cu85, Cu78–F99 and Cu81–Cu85 formed, and Cu63–Cu78, Cu80–Cu87 and Cu81–O93 parted"}, {"state": "the path's end", "is": "a minimum", "energy_eV": -1.23, "lengths_Å": {"F100–Cu80": 1.81, "Nb97–O93": 1.79, "Nb97–F100": 3.95}, "bonded_neighbours_Å": {"Cu80": "F100 1.81, O72 1.83, Cu90 2.50, Cu81 2.53, Cu61 2.56, Cu87 2.69", "O93": "Nb97 1.79, Cu85 2.01, Cu90 2.02", "Nb97": "O93 1.79, F98 1.86, F101 1.86, F102 1.88, F99 2.02", "F100": "Cu80 1.81, Cu81 2.18"}, "bader_charges_e": {"Cu80": 0.66, "O93": -1.09, "Nb97": 2.95, "F100": -0.69, "sum over the atoms from the gas": -0.39}, "gap_eV": {"r²SCAN+rVV10": 0.24, "HSE06-D3(BJ)": 0.89}, "dipole_e_Å": -0.42, "other_bonds_since_the_reactants": "Cu65–Cu85, Cu78–F99, Cu81–Cu85 and Cu81–F100 formed, and Cu81–O93 parted"}]}, "structures": {"about": "Positions in Å of the reacting groups and the atoms that hold them, with the vacuum along +z. The minima and saddles are r²SCAN+rVV10's. The slab is periodic in its plane, so two bonded atoms may be printed a cell apart.", "the path's start": "Cu61 1.23 4.65 11.41; O72 2.67 5.57 12.17; Cu78 -2.77 5.36 13.97; Cu80 2.22 5.25 13.94; Cu81 1.17 2.78 13.67; Cu85 -1.92 2.76 13.83; Cu87 4.15 3.07 13.81; Cu90 -0.28 5.08 13.37; O93 -0.35 3.48 14.54; Nb97 -0.30 4.13 16.39; F98 0.98 2.95 17.04; F99 -1.90 5.24 15.67; F100 1.33 5.16 15.63; F101 -1.61 3.01 17.07; F102 -0.26 5.47 17.67", "the saddle": "Cu61 1.15 4.70 11.47; O72 2.66 5.58 12.14; Cu78 -3.57 5.79 13.93; Cu80 2.08 5.33 13.86; Cu81 0.97 3.00 13.39; Cu85 -1.52 2.89 13.53; Cu87 4.13 3.08 13.74; Cu90 -0.33 5.05 13.57; O93 -1.27 4.05 15.09; Nb97 -1.44 5.01 16.60; F98 -0.10 4.38 17.70; F99 -3.17 5.80 15.77; F100 1.23 5.24 15.43; F101 -2.70 4.27 17.74; F102 -0.94 6.81 16.58", "the path's end": "Cu61 1.17 4.69 11.46; O72 2.65 5.63 12.12; Cu78 -3.91 5.73 13.83; Cu80 2.24 4.94 13.77; Cu81 0.90 2.81 13.56; Cu85 -1.57 2.92 13.55; Cu87 4.05 2.96 13.71; Cu90 -0.25 4.99 13.55; O93 -1.48 4.29 15.01; Nb97 -2.06 5.00 16.54; F98 -0.67 4.68 17.73; F99 -3.82 5.63 15.76; F100 1.54 4.09 15.20; F101 -3.17 3.81 17.45; F102 -1.69 6.84 16.55"}, "notes_on_the_results": {"doubts": ["The program warned of the lowest product in RPBE (unconfirmed state).", "In the lowest product the slab's own bonds Cu54–O74, O71–Cu79, O74–Cu88 and O74–Cu90 have also parted, and its energy includes that rebuilding.", "DFT also followed a path whose top lies 0.18 eV lower. It was passed over for a side reaction or for its product, so there may be an easier way."]}, "run_times": ["search for a molecule's low forms with the learned potential OrbMol-v2 (6 atoms): 16 s on 8 vCPUs (AMD EPYC).", "search for the step's paths with the learned potential PET-MAD and D3(BJ) (102 atoms): 5,245 s on 16 vCPUs (AMD EPYC).", "r²SCAN+rVV10 relaxation, with the learned potential PET-MAD choosing the steps, 15 runs (96 to 102 atoms): 44 to 871 s each on 16 vCPUs (AMD EPYC, AMD EPYC 9755, Intel Xeon).", "r²SCAN+rVV10 single point, with a search for lower electronic states, 18 runs (96 to 102 atoms): 124 to 1,675 s each on 16 vCPUs (AMD EPYC, AMD EPYC 9755, Intel Xeon, Intel Xeon 6975P-C).", "r²SCAN+rVV10 relaxation of a molecule in the DFT code, with the learned potential PET-MAD choosing the steps (6 atoms): 18 s on 8 vCPUs (AMD EPYC).", "r²SCAN+rVV10 single point of a molecule in the DFT code, with a search for lower electronic states (6 atoms): 21 s on 8 vCPUs (AMD EPYC).", "r²SCAN+rVV10 search for saddles and their ends in the DFT code, with the learned potential PET-MAD choosing the steps (102 atoms): 3,037 s on 16 vCPUs (AMD EPYC).", "search for the lowest product with the learned potential PET-MAD and D3(BJ) (102 atoms): 426 s on 16 vCPUs (Intel Xeon).", "rev-vdW-DF2 single point, with a search for lower electronic states, 3 runs (96 to 102 atoms): 94 to 247 s each on 16 vCPUs (AMD EPYC, AMD EPYC 9755, Intel Xeon).", "RPBE single point, with a search for lower electronic states, 3 runs (96 to 102 atoms): 49 to 327 s each on 16 vCPUs (AMD EPYC, AMD EPYC 9755, Intel Xeon).", "HSE06-D3(BJ) single point, with a search for lower electronic states (102 atoms): 2,683 s on 16 vCPUs (Intel Xeon).", "rev-vdW-DF2 single point of a molecule in the DFT code, with a search for lower electronic states (6 atoms): 17 s on 8 vCPUs (AMD EPYC).", "RPBE single point of a molecule in the DFT code, with a search for lower electronic states (6 atoms): 10 s on 8 vCPUs (AMD EPYC).", "HSE06-D3(BJ) single point of a molecule in the DFT code, with a search for lower electronic states (6 atoms): 21 s on 8 vCPUs (AMD EPYC).", "HSE06-D3(BJ) single point, with a search for lower electronic states (96 atoms): 25 s on one H200.", "rev-vdW-DF2 single points on 3 structures in the DFT code, with a search for lower electronic states (102 atoms): 1,266 s on 16 vCPUs (Intel Xeon).", "RPBE single points on 3 structures in the DFT code, with a search for lower electronic states (102 atoms): 653 s on 16 vCPUs (Intel Xeon).", "HSE06-D3(BJ) single points on 3 structures in the DFT code, with a search for lower electronic states (102 atoms): 3,539 s on 16 vCPUs (Intel Xeon).", "r²SCAN+rVV10 force constants by finite differences in the DFT code, 5 runs (96 to 102 atoms): 785 to 2,712 s each on 16 vCPUs (AMD EPYC, AMD EPYC 9755, Intel Xeon).", "r²SCAN+rVV10 force constants by finite differences in the DFT code (6 atoms): 108 s on 8 vCPUs (AMD EPYC).", "HSE06-D3(BJ) single point, with a search for lower electronic states (102 atoms): 27 s on one H100."]}